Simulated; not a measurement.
{"formula": "Gd2Ni7", "space_group": "R-3m", "property": "electric field gradients and quadrupole couplings", "method": {"name": "r²SCAN", "program": "our DFT code", "known_error": "In our tests on 74 crystals, none a known magnet or with a U, 83 quadrupole couplings lay typically 10% from the measured ones, but small ones can be far off, and in four salts with nearly degenerate d orbitals Fe's Mössbauer splittings were mostly 1.6 to 3 times too large."}, "notes": ["The gradients are for atoms at rest. Vzz is the tensor's principal value of largest size. A coupling is the size of eQVzz/h, for the isotope's tabulated quadrupole moment Q (Stone, IAEA, INDC(NDS)-0833, 2021). A site's number counts its element's sites in the structure's order.", "Spin–orbit coupling is left out, which can move the gradients at and beside Gd. In our tests it moved some heavy elements' by next to nothing, and Bi's in Bi₂Se₃ by over half.", "The gradient at Gd1 and Gd2 is less sure than the known error says: in our tests on three metals, Gd's was 0.4 to 1.6 times the measured one.", "The gradients are those of the magnetic state, whose order, uneven filling of the orbitals or slight distortion can give a site a gradient or an asymmetry that the structure's symmetry forbids. Where it makes a site's atoms differ, the largest is given. An NQR line leaves out the hyperfine field of that order, which would split it.", "The remaining notes are on the crystal's structure and ground state.", "r²SCAN can give a metal moments that are too large, or that the real one lacks, and can choose the wrong order."], "caution": "Some of these results are doubtful; see the notes after them.", "structure": {"cell": {"a": 4.909, "c": 36.001}, "sites": [["Gd", "6c", 0, 0, 0.3531], ["Gd", "6c", 0, 0, 0.4494], ["Ni", "3a", 0, 0, 0], ["Ni", "6c", 0, 0, 0.1121], ["Ni", "6c", 0, 0, 0.2216], ["Ni", "9d", 0.5, 0, 0.5], ["Ni", "18h", 0.1666, 0.8334, 0.7243]], "relaxed_in": "r²SCAN", "starting_structure": "a measured one from the Crystallography Open Database"}, "values": {"sites": {"Gd1": {"Vzz_1e21_V_per_m2": -0.21, "asymmetry": 0.0, "Vzz_axis": "along c", "isotope": "155Gd", "quadrupole_coupling_size_MHz": 6.4, "highest_NQR_line_MHz": 3.2}, "Gd2": {"Vzz_1e21_V_per_m2": 13.3, "asymmetry": 0.0, "Vzz_axis": "along c", "isotope": "155Gd", "quadrupole_coupling_size_MHz": 407, "highest_NQR_line_MHz": 204}, "Ni1": {"Vzz_1e21_V_per_m2": -3.68, "asymmetry": 0.0, "isotope": "61Ni", "quadrupole_coupling_size_MHz": 14.4, "highest_NQR_line_MHz": 7.21}, "Ni2": {"Vzz_1e21_V_per_m2": 0.78, "asymmetry": 0.0, "isotope": "61Ni", "quadrupole_coupling_size_MHz": 3.05, "highest_NQR_line_MHz": 1.53}, "Ni3": {"Vzz_1e21_V_per_m2": 0.14, "asymmetry": 0.0, "isotope": "61Ni", "quadrupole_coupling_size_MHz": 0.557, "highest_NQR_line_MHz": 0.278}, "Ni4": {"Vzz_1e21_V_per_m2": -2.25, "asymmetry": 0.61, "isotope": "61Ni", "quadrupole_coupling_size_MHz": 8.8, "highest_NQR_line_MHz": 4.66}, "Ni5": {"Vzz_1e21_V_per_m2": -3.45, "asymmetry": 0.7, "isotope": "61Ni", "quadrupole_coupling_size_MHz": 13.5, "highest_NQR_line_MHz": 7.27}}}, "ground_state": {"method": "r²SCAN", "program": "our DFT code", "energy_above_hull_meV_per_atom": 0, "magnetic_order": "ferrimagnetic"}, "notes_on_the_results": {"notes": ["At Gd1, a coarser mesh of k-points changes the gradient by 7%.", "The gradient at Ni1, Ni2, Ni3, Ni4 and Ni5 is less sure than the known error says. In our repeats of gradients over 0.3 × 10²¹ V/m² that passed our other checks, our DFT code's and VASP's sizes differed by over a quarter at 17 of 48 sites of Ni and 12 of 44 of Ir, against 4% of all others.", "At Ni1, Ni2, Ni3, Ni4 and Ni5, a coarser mesh of k-points may change the gradient by up to a quarter, or by 0.04 × 10²¹ V/m² where it is small."]}, "run_times": {"this_property": ["Our DFT code, r²SCAN single point with electric field gradients, 2 runs (18 atoms, spin-polarised): 77 s (432 k-points) and 4.1 min (784 k-points) on 16 vCPUs (AMD EPYC)."]}}